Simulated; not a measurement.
{"formula": "Bi2MgO6", "space_group": "P4_2/mnm", "property": "spin–orbit splittings at the band edges", "method": {"name": "r²SCAN with spin–orbit coupling", "program": "dft", "known_error": "In our tests on 11 semiconductors with no atom heavier than tellurium, r²SCAN's split-off energies were typically 5% under the measured ones (in Carrier and Wei, arXiv:cond-mat/0403409), while its gaps are usually too narrow, and its spin splittings have had only one test against measurement (Sakano et al., arXiv:1205.3005)."}, "notes": ["The bands, and so the gap, were made self-consistent with spin–orbit coupling, with no atom moved.", "The crystal has an inversion, which with time reversal keeps every level twofold, so no band's spins are split.", "The remaining notes are on the crystal's structure and ground state.", "The ground state's two gaps alone don't show whether spin–orbit coupling has inverted the bands."], "caution": "The crystal's structure or ground state is in some doubt; see the notes after the results.", "structure": {"cell": {"a": 4.843, "c": 9.762}, "sites": [["Bi", "4e", 0, 0, 0.333], ["Mg", "2a", 0, 0, 0], ["O", "4f", 0.3035, 0.3035, 0], ["O", "8j", 0.3075, 0.3075, 0.3344]], "relaxed_in": "r²SCAN", "starting_structure": "a calculated one from the Materials Project"}, "values": {"r²SCAN_gap_without_the_coupling_eV": 0.1, "r²SCAN_gap_with_the_coupling_eV": 0.14, "valence_top_at": "Γ", "conduction_bottom_at": "Γ", "valence_spin_splitting_meV": 0, "valence_spin_splitting_coefficient_α_eV_Å": 0, "conduction_spin_splitting_meV": 0, "conduction_spin_splitting_coefficient_α_eV_Å": 0}, "measured": ["Measured: band gap 1.8 eV (approximate, n-type conducting).", "Measured: band gap 1.66 eV (trirutile, powder, UV-Vis diffuse reflectance)."], "ground_state": {"method": "r²SCAN", "program": "dft", "energy_above_hull_meV_per_atom": 14, "magnetic_order": "none"}, "notes_on_the_results": {"notes": ["Without the coupling, neither edge is a threefold level that lies clear of the other bands, so no split-off energy is given.", "The remaining notes are on the crystal's structure and ground state.", "In r²SCAN, a gap as narrow as this crystal's is often half the real one, or less."]}, "run_times": {"this_property": ["r²SCAN+SOC single point with band energies (18 atoms, 64 k-points, with a search for the band edges): 86 s on 16 vCPUs (AMD EPYC)."]}}